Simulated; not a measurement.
{"material": "amorphous Ga₀.₇Al₀.₃O₁.₀₉N₀.₂₇ on GaN", "family": "amorphous insulators on GaN and silicon carbide", "design": {"channel": "GaN", "host": "Ga", "guest": "Al", "share": 0.3, "nitrogen": 0.2}, "what": "one periodic stack of amorphous Ga₀.₇Al₀.₃O₁.₀₉N₀.₂₇ and GaN(0001), with two interfaces", "formula": "Al17Ga160H18N137O69", "method": "Quenched from the melt with the learned potential PET-MAD, and partly relaxed in r²SCAN with the channel's inner planes held. The barriers use this stack's line-up, HSE06 edges for the channel, and dielectric-dependent PBE0 edges for the vibrating glass. The channel is two mirrored halves, whose backs are capped with hydrogen and face each other across a gap.", "check_against_measurements": {"summary": "Barriers for holes were compared with 18 photoemission values from three groups, mostly of simple oxides on GaN. A change of insulator within one group's values was 0.63 eV off, against 1.03 eV for predicting no change, but among the metal oxides alone it was hardly better than predicting no change. Barriers for electrons failed the same check (1.6 eV off, no better than no change), and oxynitrides, the interface's own dipole and the other properties are unchecked.", "properties": {"barrier for holes": {"bar": "missed, with an error in a change of 0.63 eV, where 0.5 was allowed and predicting no change gives 1.03", "least_change_taken_as_resolved": "0.65 eV"}}, "failed": {"barrier for electrons": "an error in a change of 1.63 eV, against a bar of 0.50 and 1.60 for predicting no change"}}, "known_limit": "Against 12 measured cases on GaN and SiC, ten of this method's conduction edges were within about 0.8 eV, as often high as low. MgO's was about 3 eV too low, and that of an oxide of Al and Ti 1.5 eV too high. So a change in the barrier for electrons between insulators was no better than predicting none.", "caveats": ["By our own rule, a cell is partly crystallised if its cations' strongest Bragg peak is over half a perfect crystal's. Glassy ones have 0.15 to 0.4 of it, and some lie between.", "The hybrid's gaps of these glasses can miss those of real films by about 2 eV either way. Silica's is 9.9 eV against a measured 8.9 (Afanas'ev and Stesmans, 2000), and MgO's barriers on GaN are 2.3 eV for holes and 0.1 for electrons, against a measured 1.2 and 2.8 (Supardan and colleagues, 2019)."], "against_photoemission": "This very pair wasn't compared. In the check's Ga₂O₃ on GaN, the insulator's conduction edge over the channel's valence edge is 0.38 eV below one group's measured value, and the barrier for holes is within 0.1 eV of one group's measured value. Nitrogen moves the valence edge, and this design may miss by another amount.", "quench_ps": 13.8, "partly_crystallised": false, "strongest_bragg_peak_of_the_cations": 0.183, "barriers_ev": {"electrons": 0.967, "holes": 0.217}, "r2scan_gap_at_one_k_point_ev": 0.484, "largest_force_left_ev_angstrom": 0.101, "structure_from_learned_potential": {"lattice_angstrom": [[9.567, 5.524, 0.0], [-9.567, 5.524, 0.0], [0.0, 0.0, 46.579]], "sites_fractional": [["Ga", 0.0033, 0.5018, 0.6006], ["Ga", 0.1679, 0.8398, 0.604], ["Ga", 0.0013, 0.0042, 0.6007], ["Ga", 0.1744, 0.341, 0.6034], ["Ga", 0.3359, 0.6724, 0.6009], ["Ga", 0.3338, 0.1706, 0.6029], ["Ga", 0.5064, 0.5032, 0.6022], ["Ga", 0.6648, 0.8344, 0.6045], ["Ga", 0.4996, 0.0009, 0.6047], ["Ga", 0.6686, 0.3328, 0.601], ["Ga", 0.8399, 0.6717, 0.6016], ["Ga", 0.8358, 0.1709, 0.6002], ["N", 0.1669, 0.673, 0.5887], ["N", 0.3339, 0.0042, 0.5897], ["N", 0.1687, 0.1721, 0.5885], ["N", 0.3409, 0.5062, 0.5884], ["N", 0.5034, 0.8376, 0.5885], ["N", 0.5016, 0.3341, 0.5888], ["N", 0.6707, 0.671, 0.5895], ["N", 0.8314, 0.0, 0.5889], ["N", 0.6658, 0.1662, 0.5884], ["N", 0.8356, 0.5016, 0.588], ["N", 0.0024, 0.8379, 0.588], ["N", 0.0064, 0.3362, 0.588], ["Ga", 0.1668, 0.6682, 0.5466], ["Ga", 0.3335, 0.0003, 0.5474], ["Ga", 0.1673, 0.1679, 0.5467], ["Ga", 0.3343, 0.5006, 0.5466], ["Ga", 0.5011, 0.8345, 0.5469], ["Ga", 0.4998, 0.3331, 0.5466], ["Ga", 0.6671, 0.6677, 0.547], ["Ga", 0.8324, 0.9991, 0.5467], ["Ga", 0.6656, 0.1658, 0.5466], ["Ga", 0.8336, 0.5002, 0.5463], ["Ga", 0.0007, 0.8337, 0.5464], ["Ga", 0.0015, 0.3337, 0.5463], ["N", 0.0, 0.5, 0.5329], ["N", 0.1667, 0.8333, 0.5329], ["N", 0.0, 0.0, 0.5329], ["N", 0.1667, 0.3333, 0.5329], ["N", 0.3333, 0.6667, 0.5329], ["N", 0.3333, 0.1667, 0.5329], ["N", 0.5, 0.5, 0.5329], ["N", 0.6667, 0.8333, 0.5329], ["N", 0.5, 0.0, 0.5329], ["N", 0.6667, 0.3333, 0.5329], ["N", 0.8333, 0.6667, 0.5329], ["N", 0.8333, 0.1667, 0.5329], ["Ga", 0.0, 0.5, 0.4908], ["Ga", 0.1667, 0.8333, 0.4908], ["Ga", 0.0, 0.0, 0.4908], ["Ga", 0.1667, 0.3333, 0.4908], ["Ga", 0.3333, 0.6667, 0.4908], ["Ga", 0.3333, 0.1667, 0.4908], ["Ga", 0.5, 0.5, 0.4908], ["Ga", 0.6667, 0.8333, 0.4908], ["Ga", 0.5, 0.0, 0.4908], ["Ga", 0.6667, 0.3333, 0.4908], ["Ga", 0.8333, 0.6667, 0.4908], ["Ga", 0.8333, 0.1667, 0.4908], ["N", 0.1667, 0.6667, 0.4771], ["N", 0.3333, 1.0, 0.4771], ["N", 0.1667, 0.1667, 0.4771], ["N", 0.3333, 0.5, 0.4771], ["N", 0.5, 0.8333, 0.4771], ["N", 0.5, 0.3333, 0.4771], ["N", 0.6667, 0.6667, 0.4771], ["N", 0.8333, 1.0, 0.4771], ["N", 0.6667, 0.1667, 0.4771], ["N", 0.8333, 0.5, 0.4771], ["N", 0.0, 0.8333, 0.4771], ["N", 1.0, 0.3333, 0.4771], ["Ga", 0.1667, 0.6667, 0.4351], ["Ga", 0.3333, 1.0, 0.4351], ["Ga", 0.1667, 0.1667, 0.4351], ["Ga", 0.3333, 0.5, 0.4351], ["Ga", 0.5, 0.8333, 0.4351], ["Ga", 0.5, 0.3333, 0.4351], ["Ga", 0.6667, 0.6667, 0.4351], ["Ga", 0.8333, 1.0, 0.4351], ["Ga", 0.6667, 0.1667, 0.4351], ["Ga", 0.8333, 0.5, 0.4351], ["Ga", 0.0, 0.8333, 0.4351], ["Ga", 1.0, 0.3333, 0.4351], ["N", 0.0, 0.5, 0.4213], ["N", 0.1667, 0.8333, 0.4213], ["N", 0.0, 0.0, 0.4213], ["N", 0.1667, 0.3333, 0.4213], ["N", 0.3333, 0.6667, 0.4213], ["N", 0.3333, 0.1667, 0.4213], ["N", 0.5, 0.5, 0.4213], ["N", 0.6667, 0.8333, 0.4213], ["N", 0.5, 0.0, 0.4213], ["N", 0.6667, 0.3333, 0.4213], ["N", 0.8333, 0.6667, 0.4213], ["N", 0.8333, 0.1667, 0.4213], ["Ga", 0.0, 0.5, 0.3793], ["Ga", 0.1667, 0.8333, 0.3793], ["Ga", 0.0, 0.0, 0.3793], ["Ga", 0.1667, 0.3333, 0.3793], ["Ga", 0.3333, 0.6667, 0.3793], ["Ga", 0.3333, 0.1667, 0.3793], ["Ga", 0.5, 0.5, 0.3793], ["Ga", 0.6667, 0.8333, 0.3793], ["Ga", 0.5, 0.0, 0.3793], ["Ga", 0.6667, 0.3333, 0.3793], ["Ga", 0.8333, 0.6667, 0.3793], ["Ga", 0.8333, 0.1667, 0.3793], ["N", 0.1667, 0.6667, 0.3656], ["N", 0.3333, 1.0, 0.3656], ["N", 0.1667, 0.1667, 0.3656], ["N", 0.3333, 0.5, 0.3656], ["N", 0.5, 0.8333, 0.3656], ["N", 0.5, 0.3333, 0.3656], ["N", 0.6667, 0.6667, 0.3656], ["N", 0.8333, 1.0, 0.3656], ["N", 0.6667, 0.1667, 0.3656], ["N", 0.8333, 0.5, 0.3656], ["N", 0.0, 0.8333, 0.3656], ["N", 1.0, 0.3333, 0.3656], ["H", 0.3333, 1.0, 0.3437], ["H", 0.1667, 0.1667, 0.3437], ["H", 0.3333, 0.5, 0.3437], ["H", 0.5, 0.8333, 0.3437], ["H", 0.6667, 0.6667, 0.3437], ["H", 0.6667, 0.1667, 0.3437], ["H", 0.8333, 0.5, 0.3437], ["H", 0.0, 0.8333, 0.3437], ["H", 1.0, 0.3333, 0.3437], ["Ga", 0.0006, 0.4973, 0.0019], ["Ga", 0.1692, 0.8321, 0.0022], ["Ga", 0.0036, 0.0014, 0.0021], ["Ga", 0.1664, 0.3346, 0.9996], ["Ga", 0.3356, 0.6669, 0.0007], ["Ga", 0.3381, 0.1623, 0.9963], ["Ga", 0.4918, 0.4934, 0.0016], ["Ga", 0.6696, 0.8257, 0.0002], ["Ga", 0.5069, 0.9927, 0.0019], ["Ga", 0.6628, 0.3277, 0.0021], ["Ga", 0.8376, 0.6663, 0.0017], ["Ga", 0.8342, 0.1659, 0.0012], ["N", 0.1677, 0.6643, 0.0144], ["N", 0.3396, 0.9986, 0.0129], ["N", 0.1724, 0.1682, 0.0128], ["N", 0.3292, 0.4987, 0.0147], ["N", 0.5042, 0.8258, 0.0149], ["N", 0.4952, 0.3287, 0.0138], ["N", 0.6659, 0.6578, 0.0141], ["N", 0.8331, 0.9974, 0.0133], ["N", 0.6685, 0.163, 0.0152], ["N", 0.8325, 0.4964, 0.0138], ["N", 0.0033, 0.8349, 0.0151], ["N", 0.9999, 0.331, 0.0144], ["Ga", 0.1673, 0.6664, 0.0563], ["Ga", 0.3347, 0.0012, 0.0554], ["Ga", 0.1687, 0.1677, 0.0551], ["Ga", 0.3325, 0.4998, 0.0562], ["Ga", 0.5005, 0.832, 0.0563], ["Ga", 0.4985, 0.3322, 0.0557], ["Ga", 0.6663, 0.6653, 0.056], ["Ga", 0.8328, 0.9995, 0.0558], ["Ga", 0.6671, 0.1661, 0.0565], ["Ga", 0.833, 0.4994, 0.0561], ["Ga", 0.0005, 0.8338, 0.0566], ["Ga", 0.0004, 0.3329, 0.0562], ["N", 0.0, 0.5, 0.0695], ["N", 0.1667, 0.8333, 0.0695], ["N", 0.0, 0.0, 0.0695], ["N", 0.1667, 0.3333, 0.0695], ["N", 0.3333, 0.6667, 0.0695], ["N", 0.3333, 0.1667, 0.0695], ["N", 0.5, 0.5, 0.0695], ["N", 0.6667, 0.8333, 0.0695], ["N", 0.5, 0.0, 0.0695], ["N", 0.6667, 0.3333, 0.0695], ["N", 0.8333, 0.6667, 0.0695], ["N", 0.8333, 0.1667, 0.0695], ["Ga", 0.0, 0.5, 0.1115], ["Ga", 0.1667, 0.8333, 0.1115], ["Ga", 0.0, 0.0, 0.1115], ["Ga", 0.1667, 0.3333, 0.1115], ["Ga", 0.3333, 0.6667, 0.1115], ["Ga", 0.3333, 0.1667, 0.1115], ["Ga", 0.5, 0.5, 0.1115], ["Ga", 0.6667, 0.8333, 0.1115], ["Ga", 0.5, 0.0, 0.1115], ["Ga", 0.6667, 0.3333, 0.1115], ["Ga", 0.8333, 0.6667, 0.1115], ["Ga", 0.8333, 0.1667, 0.1115], ["N", 0.1667, 0.6667, 0.1253], ["N", 0.3333, 1.0, 0.1253], ["N", 0.1667, 0.1667, 0.1253], ["N", 0.3333, 0.5, 0.1253], ["N", 0.5, 0.8333, 0.1253], ["N", 0.5, 0.3333, 0.1253], ["N", 0.6667, 0.6667, 0.1253], ["N", 0.8333, 1.0, 0.1253], ["N", 0.6667, 0.1667, 0.1253], ["N", 0.8333, 0.5, 0.1253], ["N", 0.0, 0.8333, 0.1253], ["N", 1.0, 0.3333, 0.1253], ["Ga", 0.1667, 0.6667, 0.1673], ["Ga", 0.3333, 1.0, 0.1673], ["Ga", 0.1667, 0.1667, 0.1673], ["Ga", 0.3333, 0.5, 0.1673], ["Ga", 0.5, 0.8333, 0.1673], ["Ga", 0.5, 0.3333, 0.1673], ["Ga", 0.6667, 0.6667, 0.1673], ["Ga", 0.8333, 1.0, 0.1673], ["Ga", 0.6667, 0.1667, 0.1673], ["Ga", 0.8333, 0.5, 0.1673], ["Ga", 0.0, 0.8333, 0.1673], ["Ga", 1.0, 0.3333, 0.1673], ["N", 0.0, 0.5, 0.181], ["N", 0.1667, 0.8333, 0.181], ["N", 0.0, 0.0, 0.181], ["N", 0.1667, 0.3333, 0.181], ["N", 0.3333, 0.6667, 0.181], ["N", 0.3333, 0.1667, 0.181], ["N", 0.5, 0.5, 0.181], ["N", 0.6667, 0.8333, 0.181], ["N", 0.5, 0.0, 0.181], ["N", 0.6667, 0.3333, 0.181], ["N", 0.8333, 0.6667, 0.181], ["N", 0.8333, 0.1667, 0.181], ["Ga", 0.0, 0.5, 0.223], ["Ga", 0.1667, 0.8333, 0.223], ["Ga", 0.0, 0.0, 0.223], ["Ga", 0.1667, 0.3333, 0.223], ["Ga", 0.3333, 0.6667, 0.223], ["Ga", 0.3333, 0.1667, 0.223], ["Ga", 0.5, 0.5, 0.223], ["Ga", 0.6667, 0.8333, 0.223], ["Ga", 0.5, 0.0, 0.223], ["Ga", 0.6667, 0.3333, 0.223], ["Ga", 0.8333, 0.6667, 0.223], ["Ga", 0.8333, 0.1667, 0.223], ["N", 0.1667, 0.6667, 0.2368], ["N", 0.3333, 1.0, 0.2368], ["N", 0.1667, 0.1667, 0.2368], ["N", 0.3333, 0.5, 0.2368], ["N", 0.5, 0.8333, 0.2368], ["N", 0.5, 0.3333, 0.2368], ["N", 0.6667, 0.6667, 0.2368], ["N", 0.8333, 1.0, 0.2368], ["N", 0.6667, 0.1667, 0.2368], ["N", 0.8333, 0.5, 0.2368], ["N", 0.0, 0.8333, 0.2368], ["N", 1.0, 0.3333, 0.2368], ["H", 0.3333, 1.0, 0.2587], ["H", 0.1667, 0.1667, 0.2587], ["H", 0.3333, 0.5, 0.2587], ["H", 0.5, 0.8333, 0.2587], ["H", 0.6667, 0.6667, 0.2587], ["H", 0.6667, 0.1667, 0.2587], ["H", 0.8333, 0.5, 0.2587], ["H", 0.0, 0.8333, 0.2587], ["H", 1.0, 0.3333, 0.2587], ["O", 0.688, 0.6258, 0.8154], ["Al", 0.8185, 0.7777, 0.8335], ["O", 0.1737, 0.2869, 0.8565], ["O", 0.1355, 0.1853, 0.9099], ["Al", 0.2662, 0.9528, 0.9375], ["O", 0.888, 0.6976, 0.9628], ["Al", 0.0039, 0.8288, 0.8866], ["N", 0.0326, 0.2473, 0.7428], ["N", 0.6831, 0.8142, 0.8511], ["Ga", 0.8195, 0.7075, 0.715], ["Ga", 0.2779, 0.8865, 0.7746], ["Ga", 0.2413, 0.1129, 0.8893], ["O", 0.3744, 0.3852, 0.6951], ["O", 0.5059, 0.2305, 0.8341], ["O", 0.1783, 0.0669, 0.6961], ["N", 0.3619, 0.0569, 0.7399], ["Al", 0.0567, 0.0996, 0.8397], ["O", 0.1544, 0.683, 0.6839], ["O", 0.6563, 0.4874, 0.9304], ["Ga", 0.4633, 0.0397, 0.8296], ["N", 0.9948, 0.6539, 0.9082], ["Ga", 0.6657, 0.8069, 0.8913], ["O", 0.167, 0.8143, 0.9623], ["Ga", 0.5331, 0.4447, 0.7166], ["O", 0.8902, 0.366, 0.8387], ["Al", 0.5216, 0.6153, 0.8215], ["Al", 0.3515, 0.3527, 0.6575], ["Ga", 0.9761, 0.684, 0.7675], ["O", 0.9812, 0.7937, 0.697], ["Ga", 0.7983, 0.2906, 0.874], ["N", 0.5309, 0.3374, 0.7784], ["O", 0.3573, 0.6803, 0.9606], ["Ga", 0.3327, 0.53, 0.7128], ["Ga", 0.006, 0.2679, 0.7047], ["O", 0.1177, 0.6202, 0.8542], ["Al", 0.0924, 0.9757, 0.7953], ["O", 0.4134, 0.4193, 0.821], ["O", 0.2193, 0.5071, 0.9066], ["O", 0.3875, 0.0841, 0.8771], ["O", 0.9131, 0.713, 0.8549], ["O", 0.1982, 0.1429, 0.8133], ["Al", 0.1607, 0.1692, 0.9462], ["Ga", 0.8102, 0.403, 0.7156], ["N", 0.7268, 0.4167, 0.8749], ["O", 0.8754, 0.5488, 0.7983], ["O", 0.0087, 0.4844, 0.6405], ["O", 0.6021, 0.0082, 0.8128], ["O", 0.8423, 0.656, 0.6413], ["Ga", 0.6664, 0.033, 0.7752], ["N", 0.2559, 0.5763, 0.7474], ["O", 0.5193, 0.6915, 0.7878], ["Ga", 0.131, 0.6219, 0.7226], ["Ga", 0.4761, 0.9891, 0.7266], ["Al", 0.9448, 0.2708, 0.8163], ["O", 0.9466, 0.5139, 0.7407], ["Ga", 0.6599, 0.1429, 0.9465], ["Ga", 0.5316, 0.2873, 0.8715], ["O", 0.444, 0.6733, 0.6856], ["Ga", 0.7926, 0.5634, 0.9007], ["Ga", 0.8412, 0.018, 0.6552], ["Al", 0.7085, 0.4998, 0.6573], ["O", 0.0804, 0.9986, 0.8667], ["Ga", 0.9281, 0.5562, 0.8362], ["N", 0.6644, 0.8475, 0.6467], ["Ga", 0.9914, 0.3437, 0.9424], ["O", 0.4556, 0.8744, 0.7587], ["O", 0.4036, 0.8794, 0.8545], ["N", 0.9565, 0.3441, 0.901], ["O", 0.5053, 0.5708, 0.7367], ["Al", 0.4789, 0.8247, 0.9362], ["O", 0.8365, 0.1946, 0.9607], ["O", 0.8353, 0.2736, 0.6958], ["O", 0.5651, 0.9506, 0.6985], ["O", 0.4832, 0.9884, 0.6433], ["O", 0.1414, 0.942, 0.9131], ["O", 0.0573, 0.9996, 0.7596], ["O", 0.6356, 0.1426, 0.7497], ["Ga", 0.0082, 0.698, 0.6672], ["O", 0.6651, 0.568, 0.6888], ["O", 0.8912, 0.0741, 0.6929], ["O", 0.6131, 0.9285, 0.9095], ["O", 0.3636, 0.6, 0.8397], ["O", 0.9126, 0.1352, 0.8438], ["O", 0.8431, 0.1777, 0.6402], ["O", 0.0044, 0.5066, 0.9611], ["Ga", 0.1663, 0.9587, 0.7261], ["O", 0.9979, 0.0169, 0.6408], ["Al", 0.5248, 0.2185, 0.7514], ["O", 0.3677, 0.8874, 0.9211], ["O", 0.7015, 0.7925, 0.9616], ["O", 0.0087, 0.0141, 0.9612], ["Ga", 0.7168, 0.9984, 0.8412], ["O", 0.3262, 0.6867, 0.64], ["O", 0.3109, 0.185, 0.643], ["O", 0.3586, 0.0424, 0.7993], ["N", 0.1433, 0.7841, 0.744], ["N", 0.1471, 0.4497, 0.6963], ["O", 0.6186, 0.2715, 0.9649], ["O", 0.6905, 0.3441, 0.6412], ["Al", 0.2564, 0.4166, 0.8288], ["Ga", 0.0776, 0.5523, 0.8921], ["Ga", 0.6129, 0.6962, 0.6731], ["O", 0.2913, 0.7443, 0.8008], ["O", 0.5278, 0.4826, 0.643], ["Ga", 0.8439, 0.3347, 0.6578], ["O", 0.5517, 0.9694, 0.9641], ["O", 0.0929, 0.82, 0.797], ["O", 0.4553, 0.4868, 0.9619], ["O", 0.6622, 0.1051, 0.8658], ["Ga", 0.1305, 0.4018, 0.7647], ["N", 0.3178, 0.1413, 0.9544], ["Ga", 0.7278, 0.9641, 0.7135], ["Al", 0.0166, 0.6642, 0.9471], ["O", 0.6196, 0.3423, 0.7221], ["O", 0.1355, 0.8561, 0.6431], ["N", 0.74, 0.9346, 0.7536], ["Ga", 0.5054, 0.2847, 0.9338], ["Ga", 0.4927, 0.997, 0.8895], ["Ga", 0.4806, 0.8419, 0.6609], ["N", 0.1209, 0.3875, 0.8042], ["Ga", 0.182, 0.5429, 0.6611], ["Ga", 0.6523, 0.7305, 0.7567], ["Ga", 0.9372, 0.0764, 0.7601], ["Ga", 0.8781, 0.849, 0.9436], ["Ga", 0.1121, 0.3178, 0.8902], ["O", 0.5061, 0.6734, 0.9182], ["O", 0.7221, 0.7987, 0.7051], ["O", 0.8539, 0.1439, 0.7898], ["Ga", 0.6083, 0.6175, 0.9403], ["O", 0.8478, 0.5032, 0.6808], ["O", 0.9429, 0.9382, 0.8173], ["N", 0.8194, 0.776, 0.9064], ["Ga", 0.312, 0.512, 0.9412], ["N", 0.7865, 0.6614, 0.7553], ["O", 0.4138, 0.3007, 0.8998], ["O", 0.2232, 0.3843, 0.6421], ["Al", 0.3768, 0.7048, 0.7734], ["Ga", 0.1537, 0.0203, 0.6595], ["Al", 0.2922, 0.7147, 0.8377], ["O", 0.5822, 0.1727, 0.9153], ["Ga", 0.6929, 0.506, 0.785], ["Al", 0.3993, 0.2515, 0.8074], ["N", 0.1553, 0.3356, 0.9581]]}, "structure_after_r2scan": {"lattice_angstrom": [[9.567, 5.524, 0.0], [-9.567, 5.524, 0.0], [0.0, 0.0, 46.579]], "sites_fractional": [["Ga", 0.0022, 0.4994, 0.6009], ["Ga", 0.1662, 0.8366, 0.6042], ["Ga", 0.0005, 0.0017, 0.6011], ["Ga", 0.1742, 0.3382, 0.6032], ["Ga", 0.3342, 0.6692, 0.6011], ["Ga", 0.3322, 0.167, 0.6034], ["Ga", 0.5045, 0.4994, 0.6025], ["Ga", 0.6642, 0.8315, 0.6046], ["Ga", 0.4984, 0.998, 0.6045], ["Ga", 0.6676, 0.3303, 0.6013], ["Ga", 0.8386, 0.6685, 0.6017], ["Ga", 0.8351, 0.1686, 0.6005], ["N", 0.1656, 0.6705, 0.5887], ["N", 0.3325, 0.0012, 0.5898], ["N", 0.1678, 0.169, 0.5885], ["N", 0.3405, 0.5045, 0.5882], ["N", 0.5024, 0.8346, 0.5886], ["N", 0.5002, 0.3307, 0.5888], ["N", 0.6693, 0.6679, 0.5896], ["N", 0.8309, 0.998, 0.5889], ["N", 0.6653, 0.1639, 0.5885], ["N", 0.8348, 0.4989, 0.5879], ["N", 0.0012, 0.8356, 0.5882], ["N", 0.0057, 0.334, 0.5881], ["Ga", 0.1665, 0.668, 0.5468], ["Ga", 0.3332, 0.0001, 0.5476], ["Ga", 0.1672, 0.1675, 0.5468], ["Ga", 0.3344, 0.5007, 0.5467], ["Ga", 0.501, 0.8341, 0.5471], ["Ga", 0.4995, 0.3326, 0.5468], ["Ga", 0.6668, 0.6673, 0.5473], ["Ga", 0.8324, 0.999, 0.5469], ["Ga", 0.6656, 0.1656, 0.5468], ["Ga", 0.8336, 0.4999, 0.5464], ["Ga", 0.0006, 0.8335, 0.5466], ["Ga", 0.0015, 0.3335, 0.5465], ["N", 0.0, 0.5, 0.5329], ["N", 0.1667, 0.8333, 0.5329], ["N", 0.0, 0.0, 0.5329], ["N", 0.1667, 0.3333, 0.5329], ["N", 0.3333, 0.6667, 0.5329], ["N", 0.3333, 0.1667, 0.5329], ["N", 0.5, 0.5, 0.5329], ["N", 0.6667, 0.8333, 0.5329], ["N", 0.5, 0.0, 0.5329], ["N", 0.6667, 0.3333, 0.5329], ["N", 0.8333, 0.6667, 0.5329], ["N", 0.8333, 0.1667, 0.5329], ["Ga", 0.0, 0.5, 0.4908], ["Ga", 0.1667, 0.8333, 0.4908], ["Ga", 0.0, 0.0, 0.4908], ["Ga", 0.1667, 0.3333, 0.4908], ["Ga", 0.3333, 0.6667, 0.4908], ["Ga", 0.3333, 0.1667, 0.4908], ["Ga", 0.5, 0.5, 0.4908], ["Ga", 0.6667, 0.8333, 0.4908], ["Ga", 0.5, 0.0, 0.4908], ["Ga", 0.6667, 0.3333, 0.4908], ["Ga", 0.8333, 0.6667, 0.4908], ["Ga", 0.8333, 0.1667, 0.4908], ["N", 0.1667, 0.6667, 0.4771], ["N", 0.3333, 1.0, 0.4771], ["N", 0.1667, 0.1667, 0.4771], ["N", 0.3333, 0.5, 0.4771], ["N", 0.5, 0.8333, 0.4771], ["N", 0.5, 0.3333, 0.4771], ["N", 0.6667, 0.6667, 0.4771], ["N", 0.8333, 1.0, 0.4771], ["N", 0.6667, 0.1667, 0.4771], ["N", 0.8333, 0.5, 0.4771], ["N", 0.0, 0.8333, 0.4771], ["N", 1.0, 0.3333, 0.4771], ["Ga", 0.1667, 0.6667, 0.4351], ["Ga", 0.3333, 1.0, 0.4351], ["Ga", 0.1667, 0.1667, 0.4351], ["Ga", 0.3333, 0.5, 0.4351], ["Ga", 0.5, 0.8333, 0.4351], ["Ga", 0.5, 0.3333, 0.4351], ["Ga", 0.6667, 0.6667, 0.4351], ["Ga", 0.8333, 1.0, 0.4351], ["Ga", 0.6667, 0.1667, 0.4351], ["Ga", 0.8333, 0.5, 0.4351], ["Ga", 0.0, 0.8333, 0.4351], ["Ga", 1.0, 0.3333, 0.4351], ["N", 0.0, 0.5, 0.4213], ["N", 0.1667, 0.8333, 0.4213], ["N", 0.0, 0.0, 0.4213], ["N", 0.1667, 0.3333, 0.4213], ["N", 0.3333, 0.6667, 0.4213], ["N", 0.3333, 0.1667, 0.4213], ["N", 0.5, 0.5, 0.4213], ["N", 0.6667, 0.8333, 0.4213], ["N", 0.5, 0.0, 0.4213], ["N", 0.6667, 0.3333, 0.4213], ["N", 0.8333, 0.6667, 0.4213], ["N", 0.8333, 0.1667, 0.4213], ["Ga", 0.0, 0.5, 0.3793], ["Ga", 0.1667, 0.8333, 0.3793], ["Ga", 0.0, 0.0, 0.3793], ["Ga", 0.1667, 0.3333, 0.3793], ["Ga", 0.3333, 0.6667, 0.3793], ["Ga", 0.3333, 0.1667, 0.3793], ["Ga", 0.5, 0.5, 0.3793], ["Ga", 0.6667, 0.8333, 0.3793], ["Ga", 0.5, 0.0, 0.3793], ["Ga", 0.6667, 0.3333, 0.3793], ["Ga", 0.8333, 0.6667, 0.3793], ["Ga", 0.8333, 0.1667, 0.3793], ["N", 0.1667, 0.6667, 0.3656], ["N", 0.3333, 1.0, 0.3656], ["N", 0.1667, 0.1667, 0.3656], ["N", 0.3333, 0.5, 0.3656], ["N", 0.5, 0.8333, 0.3656], ["N", 0.5, 0.3333, 0.3656], ["N", 0.6667, 0.6667, 0.3656], ["N", 0.8333, 1.0, 0.3656], ["N", 0.6667, 0.1667, 0.3656], ["N", 0.8333, 0.5, 0.3656], ["N", 0.0, 0.8333, 0.3656], ["N", 1.0, 0.3333, 0.3656], ["H", 0.3333, 1.0, 0.3437], ["H", 0.1667, 0.1667, 0.3437], ["H", 0.3333, 0.5, 0.3437], ["H", 0.5, 0.8333, 0.3437], ["H", 0.6667, 0.6667, 0.3437], ["H", 0.6667, 0.1667, 0.3437], ["H", 0.8333, 0.5, 0.3437], ["H", 0.0, 0.8333, 0.3437], ["H", 1.0, 0.3333, 0.3437], ["Ga", 0.9985, 0.5002, 0.0011], ["Ga", 0.1668, 0.8338, 0.0012], ["Ga", 0.0016, 0.0036, 0.0014], ["Ga", 0.1644, 0.3384, 0.9988], ["Ga", 0.3339, 0.6695, 0.9999], ["Ga", 0.3354, 0.1647, 0.9955], ["Ga", 0.4898, 0.4962, 0.0008], ["Ga", 0.6676, 0.8285, 0.9997], ["Ga", 0.5047, 0.9946, 0.0011], ["Ga", 0.6606, 0.3305, 0.0013], ["Ga", 0.8352, 0.6687, 0.001], ["Ga", 0.8321, 0.1685, 0.0002], ["N", 0.1661, 0.6667, 0.014], ["N", 0.3373, 0.0003, 0.0124], ["N", 0.1703, 0.1711, 0.0124], ["N", 0.3276, 0.5015, 0.0144], ["N", 0.5025, 0.8284, 0.0146], ["N", 0.4932, 0.3312, 0.0134], ["N", 0.6643, 0.6606, 0.0138], ["N", 0.8314, 0.0002, 0.013], ["N", 0.6664, 0.1653, 0.0147], ["N", 0.8308, 0.4991, 0.0135], ["N", 0.0016, 0.8371, 0.0147], ["N", 0.9976, 0.3336, 0.0139], ["Ga", 0.1671, 0.6667, 0.0559], ["Ga", 0.3343, 0.0013, 0.0551], ["Ga", 0.1685, 0.1682, 0.0549], ["Ga", 0.3321, 0.5002, 0.0559], ["Ga", 0.5003, 0.8323, 0.0561], ["Ga", 0.4981, 0.3325, 0.0554], ["Ga", 0.666, 0.6655, 0.0557], ["Ga", 0.8327, 0.0001, 0.0556], ["Ga", 0.6669, 0.1664, 0.0561], ["Ga", 0.8328, 0.4998, 0.0558], ["Ga", 0.0004, 0.8341, 0.0563], ["Ga", 0.0001, 0.3332, 0.0558], ["N", 0.0, 0.5, 0.0695], ["N", 0.1667, 0.8333, 0.0695], ["N", 0.0, 0.0, 0.0695], ["N", 0.1667, 0.3333, 0.0695], ["N", 0.3333, 0.6667, 0.0695], ["N", 0.3333, 0.1667, 0.0695], ["N", 0.5, 0.5, 0.0695], ["N", 0.6667, 0.8333, 0.0695], ["N", 0.5, 0.0, 0.0695], ["N", 0.6667, 0.3333, 0.0695], ["N", 0.8333, 0.6667, 0.0695], ["N", 0.8333, 0.1667, 0.0695], ["Ga", 0.0, 0.5, 0.1115], ["Ga", 0.1667, 0.8333, 0.1115], ["Ga", 0.0, 0.0, 0.1115], ["Ga", 0.1667, 0.3333, 0.1115], ["Ga", 0.3333, 0.6667, 0.1115], ["Ga", 0.3333, 0.1667, 0.1115], ["Ga", 0.5, 0.5, 0.1115], ["Ga", 0.6667, 0.8333, 0.1115], ["Ga", 0.5, 0.0, 0.1115], ["Ga", 0.6667, 0.3333, 0.1115], ["Ga", 0.8333, 0.6667, 0.1115], ["Ga", 0.8333, 0.1667, 0.1115], ["N", 0.1667, 0.6667, 0.1253], ["N", 0.3333, 1.0, 0.1253], ["N", 0.1667, 0.1667, 0.1253], ["N", 0.3333, 0.5, 0.1253], ["N", 0.5, 0.8333, 0.1253], ["N", 0.5, 0.3333, 0.1253], ["N", 0.6667, 0.6667, 0.1253], ["N", 0.8333, 1.0, 0.1253], ["N", 0.6667, 0.1667, 0.1253], ["N", 0.8333, 0.5, 0.1253], ["N", 0.0, 0.8333, 0.1253], ["N", 1.0, 0.3333, 0.1253], ["Ga", 0.1667, 0.6667, 0.1673], ["Ga", 0.3333, 1.0, 0.1673], ["Ga", 0.1667, 0.1667, 0.1673], ["Ga", 0.3333, 0.5, 0.1673], ["Ga", 0.5, 0.8333, 0.1673], ["Ga", 0.5, 0.3333, 0.1673], ["Ga", 0.6667, 0.6667, 0.1673], ["Ga", 0.8333, 1.0, 0.1673], ["Ga", 0.6667, 0.1667, 0.1673], ["Ga", 0.8333, 0.5, 0.1673], ["Ga", 0.0, 0.8333, 0.1673], ["Ga", 1.0, 0.3333, 0.1673], ["N", 0.0, 0.5, 0.181], ["N", 0.1667, 0.8333, 0.181], ["N", 0.0, 0.0, 0.181], ["N", 0.1667, 0.3333, 0.181], ["N", 0.3333, 0.6667, 0.181], ["N", 0.3333, 0.1667, 0.181], ["N", 0.5, 0.5, 0.181], ["N", 0.6667, 0.8333, 0.181], ["N", 0.5, 0.0, 0.181], ["N", 0.6667, 0.3333, 0.181], ["N", 0.8333, 0.6667, 0.181], ["N", 0.8333, 0.1667, 0.181], ["Ga", 0.0, 0.5, 0.223], ["Ga", 0.1667, 0.8333, 0.223], ["Ga", 0.0, 0.0, 0.223], ["Ga", 0.1667, 0.3333, 0.223], ["Ga", 0.3333, 0.6667, 0.223], ["Ga", 0.3333, 0.1667, 0.223], ["Ga", 0.5, 0.5, 0.223], ["Ga", 0.6667, 0.8333, 0.223], ["Ga", 0.5, 0.0, 0.223], ["Ga", 0.6667, 0.3333, 0.223], ["Ga", 0.8333, 0.6667, 0.223], ["Ga", 0.8333, 0.1667, 0.223], ["N", 0.1667, 0.6667, 0.2368], ["N", 0.3333, 1.0, 0.2368], ["N", 0.1667, 0.1667, 0.2368], ["N", 0.3333, 0.5, 0.2368], ["N", 0.5, 0.8333, 0.2368], ["N", 0.5, 0.3333, 0.2368], ["N", 0.6667, 0.6667, 0.2368], ["N", 0.8333, 1.0, 0.2368], ["N", 0.6667, 0.1667, 0.2368], ["N", 0.8333, 0.5, 0.2368], ["N", 0.0, 0.8333, 0.2368], ["N", 1.0, 0.3333, 0.2368], ["H", 0.3333, 1.0, 0.2587], ["H", 0.1667, 0.1667, 0.2587], ["H", 0.3333, 0.5, 0.2587], ["H", 0.5, 0.8333, 0.2587], ["H", 0.6667, 0.6667, 0.2587], ["H", 0.6667, 0.1667, 0.2587], ["H", 0.8333, 0.5, 0.2587], ["H", 0.0, 0.8333, 0.2587], ["H", 1.0, 0.3333, 0.2587], ["O", 0.693, 0.638, 0.8141], ["Al", 0.8255, 0.7907, 0.8317], ["O", 0.1731, 0.297, 0.8568], ["O", 0.1204, 0.1852, 0.9097], ["Al", 0.2608, 0.9566, 0.9367], ["O", 0.8806, 0.7012, 0.9619], ["Al", 0.9953, 0.8343, 0.8864], ["N", 0.043, 0.2398, 0.7439], ["N", 0.6797, 0.8219, 0.8486], ["Ga", 0.8179, 0.7054, 0.7149], ["Ga", 0.2967, 0.8891, 0.77], ["Ga", 0.2314, 0.1168, 0.8891], ["O", 0.3789, 0.3839, 0.6952], ["O", 0.4886, 0.2251, 0.8316], ["O", 0.1758, 0.0637, 0.6973], ["N", 0.3668, 0.0531, 0.7405], ["Al", 0.0571, 0.1118, 0.8388], ["O", 0.1504, 0.6755, 0.6855], ["O", 0.647, 0.4931, 0.9285], ["Ga", 0.4453, 0.0382, 0.8277], ["N", 0.9844, 0.6564, 0.907], ["Ga", 0.6634, 0.8153, 0.8897], ["O", 0.1596, 0.8172, 0.9613], ["Ga", 0.5343, 0.4478, 0.7178], ["O", 0.9049, 0.3924, 0.8397], ["Al", 0.5324, 0.6381, 0.8234], ["Al", 0.3504, 0.3471, 0.658], ["Ga", 0.9625, 0.6751, 0.7676], ["O", 0.978, 0.7907, 0.6964], ["Ga", 0.7941, 0.3052, 0.8717], ["N", 0.5164, 0.3399, 0.777], ["O", 0.3522, 0.6853, 0.9599], ["Ga", 0.3296, 0.5268, 0.713], ["Ga", 0.0113, 0.2633, 0.706], ["O", 0.1247, 0.6421, 0.8533], ["Al", 0.1151, 0.968, 0.7996], ["O", 0.421, 0.4381, 0.8231], ["O", 0.2136, 0.5125, 0.9056], ["O", 0.377, 0.0855, 0.8762], ["O", 0.9052, 0.7194, 0.8554], ["O", 0.2044, 0.1555, 0.814], ["Al", 0.1546, 0.1744, 0.9456], ["Ga", 0.809, 0.399, 0.716], ["N", 0.7028, 0.4093, 0.875], ["O", 0.8579, 0.523, 0.7959], ["O", 0.0089, 0.4828, 0.6408], ["O", 0.5941, 0.0176, 0.8112], ["O", 0.841, 0.6496, 0.641], ["Ga", 0.6833, 0.0495, 0.7759], ["N", 0.2507, 0.5738, 0.7468], ["O", 0.5194, 0.695, 0.7879], ["Ga", 0.1305, 0.6282, 0.7247], ["Ga", 0.4887, 0.9956, 0.7259], ["Al", 0.9497, 0.2893, 0.8178], ["O", 0.9453, 0.5163, 0.7402], ["Ga", 0.6548, 0.1492, 0.9461], ["Ga", 0.5151, 0.2829, 0.8701], ["O", 0.4422, 0.6753, 0.686], ["Ga", 0.7833, 0.5624, 0.8985], ["Ga", 0.8401, 0.0156, 0.6559], ["Al", 0.7053, 0.4959, 0.6575], ["O", 0.0759, 0.0047, 0.8658], ["Ga", 0.9624, 0.6097, 0.8293], ["N", 0.6638, 0.8446, 0.6467], ["Ga", 0.9866, 0.3507, 0.9413], ["O", 0.4514, 0.8653, 0.7559], ["O", 0.4051, 0.8893, 0.8535], ["N", 0.9498, 0.3524, 0.9001], ["O", 0.5046, 0.5762, 0.7363], ["Al", 0.4728, 0.8292, 0.9351], ["O", 0.8324, 0.1998, 0.9598], ["O", 0.839, 0.2716, 0.6968], ["O", 0.5786, 0.9587, 0.698], ["O", 0.4819, 0.9839, 0.6429], ["O", 0.1343, 0.9456, 0.9127], ["O", 0.0706, 0.9933, 0.7632], ["O", 0.6377, 0.147, 0.7502], ["Ga", 0.0054, 0.6913, 0.6679], ["O", 0.6648, 0.569, 0.6888], ["O", 0.8968, 0.0728, 0.6931], ["O", 0.6056, 0.9317, 0.9078], ["O", 0.3689, 0.615, 0.8408], ["O", 0.9106, 0.1446, 0.8441], ["O", 0.8417, 0.1747, 0.6404], ["O", 0.9989, 0.5118, 0.9605], ["Ga", 0.1669, 0.9652, 0.7289], ["O", 0.9959, 0.012, 0.6411], ["Al", 0.524, 0.2212, 0.7514], ["O", 0.36, 0.8895, 0.92], ["O", 0.6953, 0.7983, 0.961], ["O", 0.0039, 0.0185, 0.9609], ["Ga", 0.7126, 0.0112, 0.8406], ["O", 0.3237, 0.6834, 0.64], ["O", 0.3065, 0.1772, 0.6433], ["O", 0.3002, 0.9959, 0.8014], ["N", 0.1356, 0.7859, 0.7464], ["N", 0.1505, 0.4371, 0.6949], ["O", 0.6191, 0.282, 0.9638], ["O", 0.6919, 0.3415, 0.6411], ["Al", 0.2613, 0.4328, 0.8305], ["Ga", 0.0705, 0.5587, 0.8901], ["Ga", 0.6128, 0.6992, 0.6749], ["O", 0.2911, 0.7443, 0.7997], ["O", 0.5264, 0.4737, 0.6426], ["Ga", 0.845, 0.3324, 0.6588], ["O", 0.5471, 0.9736, 0.9631], ["O", 0.0355, 0.776, 0.8042], ["O", 0.4514, 0.493, 0.9615], ["O", 0.6596, 0.1162, 0.8649], ["Ga", 0.1308, 0.3992, 0.7652], ["N", 0.3127, 0.1457, 0.9536], ["Ga", 0.7382, 0.9698, 0.7151], ["Al", 0.0081, 0.6671, 0.946], ["O", 0.6184, 0.3416, 0.7222], ["O", 0.1328, 0.8501, 0.6435], ["N", 0.7493, 0.9414, 0.7553], ["Ga", 0.4999, 0.2903, 0.9325], ["Ga", 0.4886, 0.0041, 0.8885], ["Ga", 0.482, 0.84, 0.661], ["N", 0.1274, 0.3972, 0.8048], ["Ga", 0.1815, 0.54, 0.6619], ["Ga", 0.6536, 0.7337, 0.7574], ["Ga", 0.9506, 0.0738, 0.7639], ["Ga", 0.8715, 0.8546, 0.943], ["Ga", 0.102, 0.3207, 0.89], ["O", 0.4989, 0.6774, 0.9175], ["O", 0.7228, 0.8008, 0.7064], ["O", 0.8617, 0.1614, 0.7909], ["Ga", 0.603, 0.6237, 0.9397], ["O", 0.8439, 0.4976, 0.681], ["O", 0.9523, 0.9534, 0.8162], ["N", 0.8135, 0.7865, 0.9056], ["Ga", 0.3082, 0.5185, 0.9399], ["N", 0.7798, 0.657, 0.7546], ["O", 0.3995, 0.3004, 0.8991], ["O", 0.2265, 0.3802, 0.6411], ["Al", 0.375, 0.6995, 0.7729], ["Ga", 0.1493, 0.013, 0.6609], ["Al", 0.2961, 0.7252, 0.8369], ["O", 0.5681, 0.1698, 0.9155], ["Ga", 0.6846, 0.5049, 0.7855], ["Al", 0.395, 0.2769, 0.8079], ["N", 0.1514, 0.3424, 0.9572]]}, "definitions": "The barrier for holes is the channel's valence edge less the insulator's, and that for electrons is the insulator's conduction edge less the channel's. By our own rule, the glass's valence edge passes over one filled level for every 20 anions, which in oxides usually puts it 0.2 to 0.7 eV under the highest, and with nitrogen can put it further. Its conduction edge passes over up to as many empty levels that are spread over fewer than ten atoms.", "run_times": ["r²SCAN and HSE06 on the channel's crystal (4 atoms): 11 s on 16 vCPUs (Intel Xeon).", "melt, quench and vibrations of the glass with PET-MAD, 6 runs (125 atoms): 2,813 to 3,602 s each on 4 vCPUs (AMD EPYC).", "r²SCAN relaxation of the glass in the DFT code, 6 runs (125 atoms): 126 to 528 s each on 16 vCPUs (AMD EPYC, Intel Xeon).", "levels of the glass in the DFT code, once with HSE06 and twice with dielectric-dependent PBE0, 6 runs (125 atoms): 304 to 1,065 s each on 16 vCPUs (AMD EPYC, Intel Xeon).", "melt and quench of the insulator on the channel with PET-MAD, 10 runs (311 atoms): 1,189 to 2,128 s each on 16 vCPUs (AMD EPYC).", "r²SCAN relaxation of the stack in the DFT code, 10 runs (401 atoms): 389 to 1,259 s each on 16 vCPUs (AMD EPYC, Intel Xeon)."]}